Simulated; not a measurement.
{"formula": "Ni4RhPd4", "space_group": "I4/mmm", "property": "magnetic ground state among collinear orders", "method": {"name": "r²SCAN", "program": "dft", "known_error": "On metals of V to Ni other than oxides and halides in our tests, it told rightly whether a magnet has a net moment or is an antiferromagnet in 82 of 96, made strong magnets' net moments 14% too large on average, and gave moments to 13 of 22 that have no magnetic order. Its competing phases and elements may have used any of our builds. Put on one zero, their energies agreed within 0.13 meV per atom in nine of ten, but about one magnetic run in fifty ended in another state."}, "notes": ["The moments are spins alone, and a site's is that within a sphere whose radius is about 0.4 of its atom's shortest bond.", "Moments that are too large can reverse the polarisation's sign, as they do in iron.", "In our tests r²SCAN made most magnetic metals' net moments too large, a few by over half. A weak moment can be several times too large, and even a large one may not be real."], "caution": "Some of these results are doubtful; see the notes after them.", "structure": {"cell": {"a": 8.003, "c": 3.675}, "sites": [["Ni", "8h", 0.3373, 0.3373, 0], ["Rh", "2a", 0, 0, 0], ["Pd", "8i", 0.3247, 0, 0]], "relaxed_in": "r²SCAN", "starting_structure": "a calculated one from the Alexandria database"}, "values": {"magnetic_order": "ferromagnetic", "kind_of_order_is_decided_in_this_method": true, "net_moment_μB_per_formula_unit": 5.96, "magnetisation_T": 0.59, "site_moments_μB": {"Ni": 1.0, "Rh": 1.06, "Pd": 0.33}, "spin_polarisation_at_fermi_level_percent": -73, "list_of_orders": [{"order": "parallel spins", "energy_meV_per_magnetic_atom": 0}, {"order": "spins opposed in none of the Ni–Rh pairs at 2.60 Å, none of the Ni–Ni pairs at 2.60 Å and all at 2.70 Å", "energy_meV_per_magnetic_atom": 63}, {"order": "spins opposed in none of the Ni–Ni pairs at 2.60 Å and half at 2.70 Å (no moment on Rh)", "energy_meV_per_magnetic_atom": 102}]}, "ground_state": {"method": "r²SCAN", "program": "dft", "energy_above_hull_meV_per_atom": 46}, "notes_on_the_results": {"notes": ["By their coarse meshes of k-points, the list's energies can be several meV off.", "The polarisation is averaged over about 0.1 eV, and is negative since it favours the minority spin.", "This is the lowest state found from 12 collinear starts. The list's distances and energies, per Ni or Rh atom, are from rougher runs with fewer k-points, on the structure relaxed from parallel spins. With the two compared states relaxed and with the full k-points, the best other state lies 62 meV per Ni or Rh atom higher. The list leaves out further states, from +103 up.", "The ground state leaves out spin–orbit coupling, which is strong on Rh, and can change or remove the moments, and with them the order and any gap."]}}